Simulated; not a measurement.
{"series": "Crystals of M(C5H5)(CO)3H (C5H5 is c1cc[cH-]c1)", "what_changes": "the metal M, or the crystal's form", "about": "These values are gathered from the members' own records, and the series may have further members that aren't given here. A pair of members is compared in the methods that have both. The methods disagree on it if two put it in opposite orders, each by more than any stated margin, and it's otherwise too close to tell if one is within that margin. Signs are counted likewise. A percentage is null where the mean size is within the margin. Agreement between methods doesn't show that they're right.", "quantities": [{"quantity": "the static energy of sublimation, in kJ/mol", "methods_and_checks": ["Plane-wave PAW DFT in VASP 6.6.1, at 520 eV, without spin–orbit coupling. rev-vdW-DF2 relaxed the crystal, with its cell and in its starting symmetry unless a mode at Γ proved clearly unstable, and the free molecule. r²SCAN-D4, r²SCAN+rVV10 and, in all but the dearest crystals, PBE0-D4 are single points on those structures. The compound is taken to stay this crystal and to evaporate whole: melting, other crystal forms, the loss of a ligand and decomposition weren't calculated, so a value doesn't show that it can be sublimed. In a check against measurements, rev-vdW-DF2 met our marks for enthalpies and temperatures, but missed our mark for changes between like compounds. They're mostly halides, carbonyls, cyclopentadienyls and β-diketonates, with no amide or alkoxide. Some vibrations, single points and gases' shapes were redone after its first scores. On 69 measured crystals the enthalpy's mean error was 13% in rev-vdW-DF2, 13% in r²SCAN-D4, 19% in r²SCAN+rVV10 and 11% in PBE0-D4, with biases of +8%, +3%, +17% and +3%. Part of that is the measurements', as two of one compound differ by 13% on average, in the 39 that have several. In rev-vdW-DF2 the change between 92 like pairs was off by 14 kJ/mol (81% of its mean size), with the right sign in 40 of the 53 changes of 10 kJ/mol or more. On 29, the kelvins at which a measured pressure is reached were off by 8%, 12%, 8% and 12%, in that order of methods, and the pressures by a mean 1.0, 1.6, 1.0 and 1.7 powers of ten. For the 16 metal-organics, hypothetical packings included, log10 of the calculated pressure over the measured one averaged +1.2, +1.9, +0.1 and +2.4, and 9 M(acac)3's entropies of sublimation were 12 to 20% too high, which r²SCAN+rVV10's high enthalpies offset. Hypothetical packings were off by 24% in 25 enthalpies and 15% in 6 temperatures, in rev-vdW-DF2. The worst temperature, ZrBr4's, was off by -44%."], "members": [{"member": "Cr(C5H5)(CO)3H in P2_1/c, COD 7001750", "rev-vdW-DF2": 83.8, "r²SCAN-D4": 81.4, "r²SCAN+rVV10": 89.5, "PBE0-D4": 80.1}, {"member": "Mo(C5H5)(CO)3H in P2_1/c, COD 7001751", "rev-vdW-DF2": 85.8, "r²SCAN-D4": 81.2, "r²SCAN+rVV10": 91.4, "PBE0-D4": 81.2}, {"member": "W(C5H5)(CO)3H in P2_1/c, COD 7001752", "rev-vdW-DF2": 90.7, "r²SCAN-D4": 86.3, "r²SCAN+rVV10": 97.6, "PBE0-D4": 87.4}], "agreement": {"margin": 2.0, "all methods": {"on_each_member's_sign": {"agree": 3, "disagree": 0}, "on_each_pair's_order": {"agree": 2, "disagree": 0, "too_close_to_tell": 1}}, "r²SCAN-D4 against rev-vdW-DF2": {"on_each_member's_sign": {"agree": 3, "disagree": 0}, "on_each_pair's_order": {"agree": 2, "disagree": 0, "too_close_to_tell": 1}, "mean_difference": -3.8, "mean_absolute_difference_as_percent_of_the_mean_size": 4.4, "mean_absolute_difference_in_changes_between_members_as_percent_of_their_mean_size": 31.9}, "r²SCAN+rVV10 against rev-vdW-DF2": {"on_each_member's_sign": {"agree": 3, "disagree": 0}, "on_each_pair's_order": {"agree": 2, "disagree": 0, "too_close_to_tell": 1}, "mean_difference": 6.07, "mean_absolute_difference_as_percent_of_the_mean_size": 7.0, "mean_absolute_difference_in_changes_between_members_as_percent_of_their_mean_size": 18.8}, "PBE0-D4 against rev-vdW-DF2": {"on_each_member's_sign": {"agree": 3, "disagree": 0}, "on_each_pair's_order": {"agree": 2, "disagree": 0, "too_close_to_tell": 1}, "mean_difference": -3.87, "mean_absolute_difference_as_percent_of_the_mean_size": 4.5, "mean_absolute_difference_in_changes_between_members_as_percent_of_their_mean_size": 18.8}}}, {"quantity": "the temperature at which the crystal's vapour pressure is 133 Pa, in K", "methods_and_checks": ["Plane-wave PAW DFT in VASP 6.6.1, at 520 eV, without spin–orbit coupling. rev-vdW-DF2 relaxed the crystal, with its cell and in its starting symmetry unless a mode at Γ proved clearly unstable, and the free molecule. r²SCAN-D4, r²SCAN+rVV10 and, in all but the dearest crystals, PBE0-D4 are single points on those structures. The compound is taken to stay this crystal and to evaporate whole: melting, other crystal forms, the loss of a ligand and decomposition weren't calculated, so a value doesn't show that it can be sublimed. Every method shares rev-vdW-DF2's harmonic vibrations. The crystal has no thermal expansion or disorder, which overstates the entropy of sublimation and the pressure. The gas is ideal, with one conformer and any mirror image. Above its melting point the real pressure is the liquid's, which is lower. In a check against measurements, rev-vdW-DF2 met our marks for enthalpies and temperatures, but missed our mark for changes between like compounds. They're mostly halides, carbonyls, cyclopentadienyls and β-diketonates, with no amide or alkoxide. Some vibrations, single points and gases' shapes were redone after its first scores. On 69 measured crystals the enthalpy's mean error was 13% in rev-vdW-DF2, 13% in r²SCAN-D4, 19% in r²SCAN+rVV10 and 11% in PBE0-D4, with biases of +8%, +3%, +17% and +3%. Part of that is the measurements', as two of one compound differ by 13% on average, in the 39 that have several. In rev-vdW-DF2 the change between 92 like pairs was off by 14 kJ/mol (81% of its mean size), with the right sign in 40 of the 53 changes of 10 kJ/mol or more. On 29, the kelvins at which a measured pressure is reached were off by 8%, 12%, 8% and 12%, in that order of methods, and the pressures by a mean 1.0, 1.6, 1.0 and 1.7 powers of ten. For the 16 metal-organics, hypothetical packings included, log10 of the calculated pressure over the measured one averaged +1.2, +1.9, +0.1 and +2.4, and 9 M(acac)3's entropies of sublimation were 12 to 20% too high, which r²SCAN+rVV10's high enthalpies offset. Hypothetical packings were off by 24% in 25 enthalpies and 15% in 6 temperatures, in rev-vdW-DF2. The worst temperature, ZrBr4's, was off by -44%."], "members": [{"member": "Cr(C5H5)(CO)3H in P2_1/c, COD 7001750", "rev-vdW-DF2": 317.0, "r²SCAN-D4": 307.0, "r²SCAN+rVV10": 340.0, "PBE0-D4": 302.0}, {"member": "Mo(C5H5)(CO)3H in P2_1/c, COD 7001751", "rev-vdW-DF2": 316.0, "r²SCAN-D4": 298.0, "r²SCAN+rVV10": 339.0, "PBE0-D4": 298.0}, {"member": "W(C5H5)(CO)3H in P2_1/c, COD 7001752", "rev-vdW-DF2": 336.0, "r²SCAN-D4": 319.0, "r²SCAN+rVV10": 364.0, "PBE0-D4": 323.0}], "agreement": {"margin": 5.0, "all methods": {"on_each_member's_sign": {"agree": 3, "disagree": 0}, "on_each_pair's_order": {"agree": 2, "disagree": 0, "too_close_to_tell": 1}}, "r²SCAN-D4 against rev-vdW-DF2": {"on_each_member's_sign": {"agree": 3, "disagree": 0}, "on_each_pair's_order": {"agree": 2, "disagree": 0, "too_close_to_tell": 1}, "mean_difference": -15.0, "mean_absolute_difference_as_percent_of_the_mean_size": 4.6, "mean_absolute_difference_in_changes_between_members_as_percent_of_their_mean_size": 40.0}, "r²SCAN+rVV10 against rev-vdW-DF2": {"on_each_member's_sign": {"agree": 3, "disagree": 0}, "on_each_pair's_order": {"agree": 2, "disagree": 0, "too_close_to_tell": 1}, "mean_difference": 24.7, "mean_absolute_difference_as_percent_of_the_mean_size": 7.6, "mean_absolute_difference_in_changes_between_members_as_percent_of_their_mean_size": 25.0}, "PBE0-D4 against rev-vdW-DF2": {"on_each_member's_sign": {"agree": 3, "disagree": 0}, "on_each_pair's_order": {"agree": 2, "disagree": 0, "too_close_to_tell": 1}, "mean_difference": -15.3, "mean_absolute_difference_as_percent_of_the_mean_size": 4.7, "mean_absolute_difference_in_changes_between_members_as_percent_of_their_mean_size": 25.0}}}]}